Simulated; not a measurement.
{"formula": "Ba5Ta4O15", "space_group": "P-3m1", "property": "relaxed structure and ground state", "method": {"name": "vdW-DF-cx", "program": "VASP 6.6.1", "in_general": "The crystal is relaxed with density functional theory in VASP, a plane-wave PAW code, using vdW-DF-cx, a nonlocal van der Waals functional, with spin. DFT starts from a learned potential's guess (PET-MAD or PET-OMat) where that lies near the starting structure, and from the starting structure too where the guess goes far. A few collinear magnetic orders are tried wherever a moment survives, and the relaxation keeps the starting symmetry unless such an order lowers it. All this is at 0 K, for perfectly ordered crystals, without zero-point energy, spin–orbit coupling or a Hubbard U. VASP gives the energies, forces and stresses, and our own optimiser moves the atoms and the cell, with the stress corrected for the finite cutoff."}, "values": {"volume_Å3_per_atom": 14.16, "density_g_per_cm3": 8.06, "formation_energy_eV_per_atom": -3.193, "band_gap_eV": 3.06, "least_direct_gap_eV": 3.08, "magnetic_order": "none"}, "structure": {"cell": {"a": 5.775, "c": 11.767}, "sites": [["Ba", "1a", 0, 0, 0], ["Ba", "2d", "1/3", "2/3", 0.2124], ["Ba", "2d", "1/3", "2/3", 0.5691], ["Ta", "2c", 0, 0, 0.3151], ["Ta", "2d", "1/3", "2/3", 0.8959], ["O", "3e", 0.5, 0, 0], ["O", "6i", 0.165, 0.835, 0.3879], ["O", "6i", 0.1678, 0.8322, 0.8082]], "relaxed_in": "vdW-DF-cx", "starting_structure": "a measured one from the Crystallography Open Database", "before_relaxation": {"space_group": "P-3m1", "cell": {"a": 5.789, "c": 11.82}, "sites": [["Ba", "1a", 0, 0, 0], ["Ba", "2d", "1/3", "2/3", 0.2128], ["Ba", "2d", "1/3", "2/3", 0.5696], ["Ta", "2c", 0, 0, 0.3141], ["Ta", "2d", "1/3", "2/3", 0.8971], ["O", "3e", 0.5, 0, 0], ["O", "6i", 0.1641, 0.8359, 0.3841], ["O", "6i", 0.1679, 0.8321, 0.8078]]}}, "measured": ["Measured at 298 K: a = 5.789 Å and c = 11.820 Å (Hojamberdiev et al., Dalton Transactions, 2016; COD 7039792). The relaxed volume is 0.9% smaller. In the measured cell, the relaxed fractional coordinates put every atom within 0.05 Å of its measured place."], "notes_on_the_results": {"notes": ["Relaxed Ba₅Ta₄O₁₅: space group P-3m1, 24 atoms in the primitive cell, 14.16 Å³ per atom, 8.06 g/cm³", "Neighbours: Ba1 and Ba2 have 12 O at 2.66 to 3.00 Å [BaO₁₂ cuboctahedron]. Ba3 has 12 O (3 at 2.72, 6 at 2.93 and 3 at 3.26 Å) [BaO₁₂ anticuboctahedron]. Ta1 has 6 O (3 at 1.86 and 3 at 2.22 Å) [TaO₆ octahedron, uneven bonds, angles 82 to 100°]. Ta2 has 6 O (3 at 1.95 and 3 at 2.07 Å) [TaO₆ octahedron, angles 88 to 95°]. O1 has 2 Ta at 2.07 Å (180° apart) and 4 Ba (2 at 2.89 and 2 at 3.00 Å). O2 has 1 Ta at 1.86 Å and 4 Ba (1 at 2.66, 1 at 2.72 and 2 at 2.93 Å). O3 has 2 Ta at 1.95 and 2.22 Å (171° apart) and 4 Ba (1 at 2.81, 2 at 2.90 and 1 at 3.26 Å). The shortest Ba–Ta distance is 3.55 Å and Ba–Ba 3.71 Å.", "Formation energy: −3.193 eV per atom, from bcc Ba (space group Im-3m), bcc Ta (space group Im-3m) and O₂ molecules.", "Magnetism: no moments survive from a start with parallel spins.", "Band gap (vdW-DF-cx): 3.06 eV, indirect, from A to Γ. At their nearest, the two edges' k-points lie 0.27 Å⁻¹ apart. The least direct gap is 3.08 eV, at A."]}, "run_times": {"this_calculation": ["VASP, vdW-DF-cx single point, 2 runs (24 atoms): 1.9 min (36 k-points, spin-polarised, light settings) and 5.2 min (75 k-points) on 32 vCPUs (Intel Xeon).", "The learned potential PET-OMat, finite-difference Hessian to precondition DFT's relaxation (24 atoms): 10 s on 4 vCPUs (Intel Xeon).", "VASP, vdW-DF-cx relaxation (24 atoms, 36 k-points, 3 steps): 5.1 min on 32 vCPUs (Intel Xeon).", "VASP, vdW-DF-cx single point with band energies (24 atoms, 36 k-points, bands at 56 k-points): 4.8 min on 32 vCPUs (Intel Xeon).", "Together these used 9.1 vCPU-hours."]}}